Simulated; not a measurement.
{"material": "MnAs on Cd₂SeTe(110)", "family": "semiconductors under one contact", "design": {"semiconductor": "Cd2SeTe", "face": "(110)", "contact": "MnAs"}, "method": "Our DFT code. The contact is strained by up to 7% to fit the semiconductor's face, in up to eight orientations. For each, the learned potential PET-MAD searches where the two crystals end and how their outer atoms lie. Cells are ranked by its interface energy plus its energy for straining 1 nm of the contact. The lowest four, of those within 0.4 J/m² of the lowest, are relaxed in r²SCAN with PAW at 480 eV. Each alternates semiconductor and contact, with no vacuum and two interfaces, which are searched separately. Unless the face is polar, its barrier is the mean of the two. The electrostatic potential in the semiconductor's middle places the bulk's HSE06 band edges against r²SCAN's Fermi level, and the result is the mean over the cells. A cell's k-mesh is shifted to leave out the zone's centre and its other high-symmetry points, so that r²SCAN's narrow gap holds the Fermi level back less. VASP supplied the edges' small steps from the k-mesh to the true extrema, and the valence edge's rise by spin–orbit coupling.", "check_against_measurements": {"summary": "The calculated electron barriers were compared with 84 published values, for cleanly laid metals and a few silicides on 16 semiconductors, and their difference between two semiconductors under one contact was 0.42 eV off (root mean square), or 0.38 eV without two partly finished cases. Diamond, SiC, GaN and ZnO were then set aside, as their barriers had been 0.6 to 1.2 eV off in separate checks of changing the contact, and on the other eleven it was 0.30 eV off, against 0.58 eV for predicting none, with barriers that were 0.16 eV too low on average, and nearly 0.4 eV on ZnS, ZnTe and CdTe. The difference between two contacts on one III–V crystal was worse than predicting none, and so was that between two nitrides or other such compounds on Si or Ge. On Ge, counting a later comparison, six of the seven contacts that were calculated under 0.35 eV measure 0.49 to 0.60. The ordered alloys, InAs, GaSb, AlSb, AlP, BP, BAs, BeTe, CdSe, the polar faces of CdS, compound contacts on any of these but Si and Ge, hole barriers, interface energies and the effect of changing the face are unchecked.", "properties": {"electron barrier": {"bar": "missed, with an error in a change of 0.42 eV, against a bar of 0.40 and 1.50 for predicting no change, once two partly finished cases are counted", "least_change_taken_as_resolved": "0.45 eV"}}, "failed": {"a barrier's change between two contacts on one III–V crystal": "an error in a change of 0.22 eV, against a bar of 0.40 and 0.17 for predicting no change", "a barrier's change between two nitrides or other such compounds on Si or Ge": "an error in a change of 0.36 eV, against a bar of 0.40 and 0.26 for predicting no change"}}, "no_result": "2 of its 2 cells gave no result, as their electrons didn't reach self-consistency, their distances or energies were impossible, or their runs were lost.", "run_times": ["structure search with the learned potential PET-MAD, 3 runs (131 to 198 atoms): 954 to 1,199 s each on 16 vCPUs (AMD EPYC, Intel Xeon)."]}